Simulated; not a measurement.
{"formula": "Sr4HfO6", "space_group": "R-3c", "property": "lattice thermal conductivity", "of": {"temperature_K": 600}, "method": {"name": "the phonons' Boltzmann equation with three-phonon, four-phonon and isotope scattering, and wave-like tunnelling between branches, on forces from r²SCAN", "program": "The DFT code, phono3py 4.13 and FourPhonon 1.3, with our own scripts for the force constants", "known_error": "In our test of r²SCAN near 300 K on 7 crystals with such strongly damped phonons, it was typically a factor of 1.4 from the measured value, and mostly too low."}, "notes": ["The crystal is taken as perfectly ordered, and any mixing of its elements on one kind of site, as in a solid solution, would usually lower the conductivity, and greatly if their masses differ widely.", "The conductivity is a mean over directions, for the perfect lattice as it is at 0 K, whether or not that survives to this temperature.", "The force constants were fitted to the forces in 64 randomly displaced supercells, with Born charges found by perturbation theory with r²SCAN.", "The strongest bonds set the cubic forces' share, which says little of a loosely held atom.", "The carriers' medians are weighted by the heat that each mode carries, and that of the free path needn't be the product of the other two. These medians follow whichever modes still carry the heat, so more scattering can raise them.", "Branches are counted from the lowest at each wavevector.", "The phonons' mesh has 375 wavevectors, and a listed mode's share of the heat is that of all its equivalent wavevectors together. The modes nearest Γ also stand for the longer waves that the mesh misses, so their shares, and those of the lowest frequencies, depend on the mesh. The four-phonon rates are sampled at random, so the lifetime and share of a mode that is scattered mostly that way can be far off.", "Tunnelling between branches is in the conductivity, and is left out of the shares of the heat and of the medians.", "The grains' walls are taken to scatter every phonon. The values by axis within one grain have the bulk crystal's tunnelling.", "An element's sites are numbered in the order in which the structure lists them.", "Wavevectors q are in the reciprocal axes of the conventional cell.", "The values leave out spin–orbit coupling.", "The remaining notes are on the crystal's structure and ground state.", "The gap in r²SCAN is typically 20 to 30% too narrow, by our tests."], "caution": "Some of these results are doubtful; see the notes after them.", "structure": {"cell": {"a": 9.924, "c": 12.12}, "sites": [["Sr", "6a", 0, 0, 0.25], ["Sr", "18e", 0.3572, 0, 0.25], ["Hf", "6b", 0, 0, 0], ["O", "36f", 0.0271, 0.1838, 0.3984]], "relaxed_in": "r²SCAN", "starting_structure": "a calculated one from the Alexandria database"}, "values": {"conductivity_W_per_m_K": 1.7, "conductivity_by_axis_W_per_m_K": {"a": 1.5, "b": 1.5, "c": 2.1}, "isotopically_pure_conductivity_W_per_m_K": 1.7, "conductivity_in_100_nm_grains_W_per_m_K": 1.5, "conductivity_by_axis_within_one_100_nm_grain_W_per_m_K": {"a": 1.4, "b": 1.4, "c": 1.9}, "frequency_below_which_heat_is_carried_in_100_nm_grains_cm-1": {"50%": 62, "90%": 253}, "percent_of_heat_by_the_lowest_three_branches_in_100_nm_grains": 59, "lattice_thermal_diffusivity_mm2_per_s": 0.67, "isochoric_heat_capacity_MJ_per_m3_K": 2.54, "heat_carriers": {"median_free_path_nm": 8.4, "median_speed_km_per_s": 2.5, "median_lifetime_ps": 2.8, "percent_of_heat_capacity_that_carries_half_the_heat": 0.78}, "frequency_below_which_heat_is_carried_cm-1": {"50%": 52, "90%": 234}, "percent_of_heat_by_frequency_cm-1": {"0 to 50": 48, "50 to 100": 26, "100 to 150": 11, "150 to 200": 4, "200 to 250": 3, "250 to 300": 2, "300 to 350": 2, "over 350": 4}, "percent_of_heat_by_branch": {"1": 20, "2": 23, "3": 21, "4": 5, "5": 2, "6": 0, "7 to 66": 28}, "modes_that_carry_the_most_heat": [{"branch": 3, "at": "q = (1/5, 0, 0)", "equivalent_wavevectors": 6, "frequency_cm-1": 38, "speed_km_per_s": 4.7, "lifetime_ps": 8.0, "percent_of_heat": 6.1}, {"branch": 3, "at": "q = (0, 0, 1/5)", "equivalent_wavevectors": 2, "frequency_cm-1": 34, "speed_km_per_s": 6.1, "lifetime_ps": 15, "percent_of_heat": 4.5}, {"branch": 1, "at": "q = (1/5, 0, 0)", "equivalent_wavevectors": 6, "frequency_cm-1": 20, "speed_km_per_s": 2.6, "lifetime_ps": 17, "percent_of_heat": 4.1}, {"branch": 2, "at": "q = (1/5, 0, 1/5)", "equivalent_wavevectors": 6, "frequency_cm-1": 31, "speed_km_per_s": 3.1, "lifetime_ps": 12, "percent_of_heat": 3.4}, {"branch": 3, "at": "q = (0, 1/5, 1/5)", "equivalent_wavevectors": 6, "frequency_cm-1": 48, "speed_km_per_s": 5.1, "lifetime_ps": 4.5, "percent_of_heat": 3.1}, {"branch": 2, "at": "q = (0, 1/5, 1/5)", "equivalent_wavevectors": 6, "frequency_cm-1": 31, "speed_km_per_s": 3.1, "lifetime_ps": 11, "percent_of_heat": 2.9}, {"branch": 3, "at": "q = (1/5, 0, 1/5)", "equivalent_wavevectors": 6, "frequency_cm-1": 50, "speed_km_per_s": 5.1, "lifetime_ps": 4.0, "percent_of_heat": 2.8}, {"branch": 2, "at": "q = (1/5, 0, 0)", "equivalent_wavevectors": 6, "frequency_cm-1": 23, "speed_km_per_s": 2.9, "lifetime_ps": 10.0, "percent_of_heat": 2.8}], "heat_capacity_weighted_anharmonic_linewidth_percent_of_frequency": 6.4, "cubic_forces_at_classical_thermal_displacements_percent_of_harmonic": 22, "four_phonon_percent_of_heat_carrying_phonons_scattering": 16, "tunnelling_percent_of_conductivity": 34}, "ground_state": {"method": "r²SCAN", "program": "dft", "energy_above_hull_meV_per_atom": 66, "magnetic_order": "none"}, "notes_on_the_results": {"notes": ["The conductivity would be 14% higher without four-phonon scattering, and unchanged in the relaxation-time approximation.", "Our own correction for the longest sound waves, which phono3py's mesh samples poorly, gives 9% of the conductivity.", "Tunnelling isn't calculated again for the mean values without four-phonon scattering, with one isotope of each element and in grains, but is held at 0.57 W/(m K).", "By the fitted force constants, the lowest optical mode at Γ is 70 cm⁻¹, moving the atoms mostly perpendicular to c, with 85% of its kinetic energy on Sr (60% on Sr1 and 25% on Sr2) and 15% on O; and the lowest mode of the waves that double the cell, at q = (1/2, 0, 1/2), is 53 cm⁻¹, moving the atoms mostly perpendicular to c, with 68% of its kinetic energy on Sr (41% on Sr2 and 28% on Sr1), 19% on Hf and 13% on O.", "At 600 K its phonons are strongly damped. Heat then also shifts their frequencies, which is left out, and can change the value by a third or more.", "A separate calculation of its harmonic spectrum, by frozen waves, found no imaginary mode at its own wavevectors."]}, "run_times": {"this_property": ["Drawing of randomly displaced supercells: 3 s on 4 vCPUs (AMD EPYC).", "r²SCAN single point, 68 runs: from 9 s (66 atoms, 4 k-points) to 43 s (110 atoms, 4 k-points) on 16 vCPUs (AMD EPYC), summing to 22 min.", "r²SCAN DFPT permittivity and Born charges with their ground state (22 atoms, 32 k-points, further k-points of its own for the field's response): 16 s on 16 vCPUs (AMD EPYC).", "phono3py and FourPhonon, phonon Boltzmann transport with three-phonon scattering and randomly sampled four-phonon processes, after a fit of force constants to given forces (22 atoms, 375 three-phonon q-points): 9.3 min on 16 vCPUs (AMD EPYC).", "Together these used 8.3 vCPU-hours."]}}